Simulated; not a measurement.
{"formula": "Ba2ZrH8", "space_group": "Pnma", "property": "relaxed structure and formation energy", "method": {"name": "r²SCAN", "program": "dft", "known_error": "On compounds other than oxides and halides in our tests, it missed measured formation enthalpies by 0.06 eV per atom and volumes by 1.6% on average. Its competing phases and elements may have used any of our builds. Put on one zero, their energies agreed within 0.13 meV per atom in nine of ten, but about one magnetic run in fifty ended in another state."}, "notes": ["A learned potential took the relaxation's first steps, and DFT finished it. No distortion of lower symmetry was looked for, except any that an order of spins or orbitals brings, so the crystal may be unstable against one.", "The hull is built from a list of measured and predicted phases of these elements, in the same method. Most of those were relaxed by a learned potential and then loosely by DFT, which in a few left the potential's cell as it was.", "In our tests the cohesive energies of 22 transition metals missed by 0.4 eV per atom on average, and a compound carries its elements' errors in proportion.", "The formation energy leaves out zero-point energy, which matters with so much hydrogen.", "A label such as Ba1 counts that element's sites, in the structure's order.", "The formation energy is relative to bcc Ba, ω-Zr (lower in r²SCAN than its usual form) and H₂ molecules.", "Our list of phases has no other structure of this formula, so none was compared.", "The gap in r²SCAN is typically 20 to 30% too narrow, by our tests."], "structure": {"cell": {"a": 9.125, "b": 5.689, "c": 11.582}, "sites": [["Ba", "4c", 0.0584, 0.25, 0.1702], ["Ba", "4c", 0.1466, 0.25, 0.5523], ["Zr", "4c", 0.2545, 0.25, 0.8566], ["H", "4c", 0.3365, 0.25, 0.0167], ["H", "4c", 0.3772, 0.25, 0.708], ["H", "8d", 0.0864, 0.513, 0.3696], ["H", "8d", 0.1409, 0.0225, 0.9544], ["H", "8d", 0.1854, 0.5004, 0.7493]], "relaxed_in": "r²SCAN", "before_relaxation": {"source": "a guess, made by putting other elements into another crystal's structure, and relaxing or resizing it with learned potentials", "space_group": "Pnma", "cell": {"a": 8.78, "b": 5.754, "c": 11.551}, "sites": [["Ba", "4c", 0.0573, 0.25, 0.1728], ["Ba", "4c", 0.148, 0.25, 0.5505], ["Zr", "4c", 0.2481, 0.25, 0.8546], ["H", "4c", 0.3357, 0.25, 0.0157], ["H", "4c", 0.4053, 0.25, 0.7099], ["H", "8d", 0.0904, 0.5118, 0.3707], ["H", "8d", 0.139, 0.0201, 0.9546], ["H", "8d", 0.187, 0.5019, 0.744]]}}, "values": {"formation_energy_eV_per_atom": -0.596, "energy_above_hull_meV_per_atom": 0, "cohesive_energy_eV_per_atom": 3.18, "band_gap_eV": 3.18, "gap_is_direct": false, "least_direct_gap_eV": 3.34, "density_g_per_cm3": 4.13, "volume_Å3_per_atom": 13.66, "magnetic_order": "none", "dimensions_of_bonding": 3, "is_polar": false, "nearest_neighbours_Å": {"Zr–H": 1.99, "Ba–H": 2.65}, "neighbours": {"Ba1": "13 H at 2.76 to 3.10 Å", "Ba2": "12 H at 2.65 to 2.94 Å [distorted BaH₁₂ cuboctahedron]", "Zr": "8 H at 1.99 to 2.05 Å", "H1": "1 Zr at 2.00 Å and 4 Ba (2 at 2.88, 1 at 2.94 and 1 at 3.10 Å)", "H2, H3, H4 and H5": "1 Zr at 1.99 to 2.05 Å and 3 Ba at 2.65 to 2.94 Å"}, "shortest_distances_of_other_pairs_Å": {"Ba–Zr": 3.66}, "lowest_mixture_of_other_formulas": [{"formula": "BaH2", "space_group": "Pnma", "share_of_atoms": 0.545, "formation_energy_eV_per_atom": -0.637, "structure_is_from": "the Materials Project"}, {"formula": "ZrH2", "space_group": "I4/mmm", "share_of_atoms": 0.273, "formation_energy_eV_per_atom": -0.633, "structure_is_from": "the Materials Project"}, {"formula": "H2", "share_of_atoms": 0.182}], "energy_above_that_mixture_meV_per_atom": -76}, "notes_on_the_results": {"notes": ["Through its 13 H, Ba1 shares faces with 2 Ba and 3 Zr, edges with 8 Ba and 2 Zr, and corners with 3 Ba. Through its 12 H, Ba2 shares faces with 4 Ba and 4 Zr, edges with 4 Ba, and corners with 3 Ba. Through its 8 H, Zr shares faces with 7 Ba, and edges with 2 Ba.", "The relaxed crystal is itself among the listed phases, one built by analogy with a form of Ba₂ZrF₈.", "No moments survive from a start with parallel spins.", "The band gap is indirect, from the zone-boundary point k = (0, 0.5, 0.5) to a point near k = (0.37, 0, 0). The least direct gap lies at the zone-boundary point k = (0, 0.5, 0.5). Here k is in the reciprocal axes of the conventional cell."]}, "run_times": {"relaxation_and_ground_state": ["The learned potential PET-MAD, first guess at the structure, which DFT may not use (44 atoms): 16 s on 4 vCPUs (AMD EPYC).", "r²SCAN single point, 2 runs (44 atoms): 7 s (16 k-points, spin-polarised) and 11 s (72 k-points) on 16 vCPUs (AMD EPYC).", "r²SCAN relaxation (44 atoms, 16 k-points, 6 steps): 11 s on 16 vCPUs (AMD EPYC).", "r²SCAN single point with band energies, 3 runs (44 atoms, 16 k-points): from 6 s (bands at 8 k-points) to 27 s (bands at 43 k-points) on 16 vCPUs, summing to 41 s.", "Together these used 20 vCPU-minutes."]}}